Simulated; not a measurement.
{"formula": "Ta4C3", "space_group": "R3m", "property": "electron–phonon coupling and superconductivity", "method": {"name": "Harmonic phonons and their coupling to the electrons by linear response in PBEsol, with spin–orbit coupling, and then the isotropic Eliashberg equations, with an assumed μ* of 0.13, the conventional value (arXiv:cond-mat/9604124), which we take at the phonons' root mean square energy", "program": "dft", "known_error": "In our tests on 11 heavy superconductors it gave 0.4 to 3.4 times the measured transition temperatures, and typically 0.8 times."}, "notes": ["The mesh of phonons stands for a supercell 12 Å wide. The electrons' smearing of 0.4 eV, with which the phonons were calculated, can hide a weak charge-density wave. For the sums over the Fermi surface, the phonons and their coupling were interpolated onto a much denser mesh.", "With an eighth of the points on the mesh for the Fermi surface, λ comes out within 1%. The full mesh's density of states is within 3% of the converged one. The phonons' own mesh wasn't refined. At q = (0, 0, 1.5) and q = (0.5, 0, 0.5) in the reciprocal axes of the cell that is given, where a distortion would double the primitive cell, the phonons are merely interpolated, so an instability there could be missed.", "A transition temperature of zero means that none was found down to 0.1 K.", "It's in PBEsol since we don't run r²SCAN's linear response with spin–orbit coupling."], "caution": "Some of these results are doubtful; see the notes after them.", "values": {"electron_phonon_coupling_lambda": 0.24, "lambda_by_the_element_that_moves": {"Ta": 0.17, "C": 0.06}, "three_lowest_branches_share_of_lambda_percent": 27, "most_strongly_coupled_share_of_the_zone_that_gives_half_of_lambda_percent": 32, "superconducting_temperature_K": 0.0, "superconducting_temperature_at_other_mu_star_K": {"0.10": 0, "0.16": 0}, "superconducting_temperature_anisotropic_K": 0.0, "sommerfeld_coefficient_with_phonon_enhancement_mJ_per_K2_per_mol_of_formula_units": 4.3, "states_of_both_spins_at_fermi_level_per_eV_per_atom": 0.21, "plasma_energy_eV": 2.0, "root_mean_square_fermi_speed_1e6_m_per_s": 0.3, "coupling_weighted_logarithmic_mean_phonon_energy_meV": 24, "coupling_weighted_root_mean_square_phonon_energy_meV": 43, "lambda_times_mean_square_phonon_energy_meV2": 430, "phonon_energy_below_which_half_of_lambda_lies_meV": 19, "highest_phonon_energy_meV": 88}, "structure": {"cell": {"a": 3.119, "c": 30.643}, "sites": [["Ta", "3a", 0, 0, 0], ["Ta", "3a", 0, 0, 0.1637], ["Ta", "3a", 0, 0, 0.4147], ["Ta", "3a", 0, 0, 0.5847], ["C", "3a", 0, 0, 0.2926], ["C", "3a", 0, 0, 0.786], ["C", "3a", 0, 0, 0.875]], "relaxed_in": "r²SCAN", "starting_structure": "a calculated one from the Materials Project"}, "ground_state": {"method": "r²SCAN", "program": "dft", "energy_above_hull_meV_per_atom": 59, "magnetic_order": "none"}, "notes_on_the_results": {"notes": ["The values aren't for the structure given, but for the one to which it relaxes again in PBEsol without spin–orbit coupling, where its volume is 1.5% smaller.", "The remaining notes are on the crystal's structure and ground state.", "The crystal lies 59 meV per atom above another structure of this formula, one from our own calculations in space group R-3m."]}, "run_times": {"this_property": ["PBEsol single point, 2 runs (7 atoms): 3 s (121 k-points) and 8 s (1,024 k-points) on 4 vCPUs.", "PBEsol relaxation (7 atoms, 432 k-points, 6 steps): 8 s on 4 vCPUs (Intel Xeon 6975P-C).", "PBEsol+SOC DFPT electron–phonon coupling with its ground state, Boltzmann resistivity and Eliashberg equations (7 atoms, 432 k-points, 16-point q-mesh, 8,192-point fine k- and q-mesh): 43 min on 60 vCPUs (AMD EPYC).", "Together these used 43 vCPU-hours."]}}